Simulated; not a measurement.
{"material": "amorphous SiO₂/largely crystalline HfO₂ with an oxide layer of 75% C and 25% Dy", "family": "dipole layers between amorphous silica and largely crystalline hafnia", "design": {"dopant": "Dy", "codopant": "C", "share": 75}, "added_cations_1e14_per_cm2": {"C": 5.44, "Dy": 1.81}, "method": "Learned potentials made this structure. NEP89 quenched the two films, and PET-MAD relaxed them, and then, with every mass set to 25 u, melted the middle of the stack at 5000 K, held it at 3200 K for 4.5 ps, cooled it to 1400 K in 9 ps and then to 100 K, and relaxed it. r²SCAN in our DFT code at 500 eV (PAW, Γ point, dipole correction) then relaxed it for up to 12 steps, towards 0.12 eV/Å. Atoms tagged 0 stayed where the potentials put them, and those tagged 2 moved as one body. The undoped stacks' and crystalline oxides' values were calculated beforehand in our DFT code, with the same PAW files. A threshold shift is the vacuum step of a blank, which is the same stack with a layer of HfO₂, less this stack's. The learned potential is poor for open 4f shells, so it melted Y in place of Dy, and only the DFT relaxation tells the two apart. There Dy is trivalent, with its 4f electrons held in the core, so their levels are left out of the gap. In trials with C alone, no chain of bonds joined the silica to the hafnia in 12 of 16 cells. The shift of such a cell is that of two separate faces with the oxide between them, and not of a bonded gate stack. About half of the carbon was free CO₂.", "check_against_measurements": "This method missed its check: for six elements, differences between mean shifts were 0.32 V off, where 0.25 was allowed and predicting no change gives 0.44. That supports a large change's direction, and not its size. The other quantities are unchecked. No measured shift was compared for C. Measured with Dy alone, in other stacks: about −0.25 V from a 1 nm cap, of which an unknown share reached the interface (Van Elshocht et al., Journal of Vacuum Science and Technology B 27, 209, 2009).", "limits": "There is no silicon channel, gate metal or fixed charge, and the layer was put at the interface by hand. The potentials have no explicit long-range electrostatics. PET-MAD's energies favour large dipoles more than r²SCAN's do, so it probably exaggerates differences between layers. The slab's free faces can set its gap. The melt's height is fixed by an assumed volume for each oxide, which the added thickness mostly repeats.", "note": "This is one small glass. Its step scatters from glass to glass by 0.6 to 1.2 V, depending on the layer, so only the mean of many is a prediction. A state's shares are as our DFT code divides it among the atoms, and another division would give other shares.", "caution": "Some of these results are doubtful; see the notes after them.", "zero_of_the_shifts": "The blank only adds HfO₂ to HfO₂, which should shift nothing, yet its vacuum step lies 0.26 ± 0.05 V from that of the stack with no layer, for an unknown cause. So the zero of these shifts is unsure by about that much, and those from the blank were mostly more negative than the measured ones.", "r2SCAN": {"vacuum_step_hafnia_less_silica_eV": -1.198, "slab_gap_eV": 4.47, "highest_filled_state_shares": {"O": 0.95, "Si": 0.02, "Hf": 0.01, "C": 0.01, "Dy": 0.0}, "lowest_empty_state_shares": {"O": 0.57, "Si": 0.43, "Hf": 0.0, "C": 0.0, "Dy": 0.0}, "threshold_shift_V": -0.643, "largest_force_left_eV_per_angstrom": 1.095, "dopants": {"C": {"effective_coordination_number": 2.59, "oxygen_bond_angstrom": 1.241, "share_of_its_oxygens_on_Si": 0.12, "share_of_its_oxygens_on_Hf": 0.38}, "Dy": {"effective_coordination_number": 4.9, "oxygen_bond_angstrom": 2.233, "share_of_its_oxygens_on_Si": 0.2, "share_of_its_oxygens_on_Hf": 0.4}}, "Si_O_Si_bridges": 45, "oxygens_on_one_Si": 5, "O_O_bonds": 0}, "structure_from_the_learned_potentials": {"cell_angstrom": [10.5, 10.5, 30.0], "elements": "O Si O Si O O Si Si O Si O Si O O O O Si O O O O Si Si O O O Si O O O O O Si O O O O Si O O O O Si O O Si Si Si O O O Si O O Si O O O O O O Si Si O O O O O Si Si Si Si O Hf O O Hf O O O Hf Hf O O O Hf O Hf O Hf O O Hf O O O O Hf O O O O O Hf Hf O O Hf Hf O O Hf Hf O Hf O O Hf O O O O O O O O Hf O Hf O Hf O O O O O O Hf O O O Hf Hf Hf C O C O O O O Dy C O O O Dy C C O O C O O O O O", "tags": "00111000011111000101011110011001010101110110101111110011011000000000001111222222211212111121222212111111212122222222212111122221112212121111211111111111111111111111111", "positions_angstrom": [[10.264, 2.8, 5.376], [2.263, 7.018, 6.92], [10.056, 4.679, 11.968], [7.838, 0.768, 12.259], [3.668, 8.383, 10.188], [3.798, 2.827, 8.165], [10.419, 5.594, 7.416], [8.931, 3.667, 5.884], [3.517, 6.931, 5.917], [4.654, 7.112, 10.73], [5.671, 1.829, 9.656], [4.182, 2.406, 9.714], [9.847, 7.383, 12.339], [3.315, 1.42, 10.783], [2.628, 7.058, 8.501], [5.298, 7.05, 7.741], [6.586, 6.3, 8.333], [9.346, 0.43, 12.881], [7.691, 7.498, 8.398], [8.69, 6.155, 10.371], [1.378, 5.684, 6.737], [0.397, 0.697, 12.446], [5.544, 9.402, 12.113], [1.612, 4.107, 10.608], [1.905, 0.718, 13.151], [4.754, 1.205, 6.224], [3.985, 2.627, 6.561], [7.708, 0.644, 10.568], [4.196, 10.123, 12.665], [5.816, 10.239, 8.194], [1.142, 0.468, 6.006], [5.639, 9.752, 10.557], [9.658, 3.0, 8.446], [1.145, 7.702, 10.476], [2.437, 2.69, 6.012], [5.358, 7.786, 12.066], [10.167, 6.987, 8.192], [9.035, 5.956, 11.986], [4.23, 3.814, 10.476], [6.863, 10.031, 12.822], [7.506, 3.908, 5.098], [9.286, 8.68, 10.115], [6.332, 0.356, 9.664], [3.308, 9.922, 7.316], [9.538, 2.782, 10.035], [5.055, 7.336, 6.154], [10.429, 8.447, 11.251], [9.009, 7.331, 9.289], [5.826, 6.291, 9.881], [7.452, 2.194, 12.866], [0.627, 9.848, 11.581], [3.029, 4.558, 11.236], [1.452, 8.335, 6.412], [1.031, 9.946, 8.412], [2.218, 8.313, 9.456], [4.193, 2.085, 13.255], [5.306, 8.948, 5.93], [3.486, 6.087, 11.253], [7.895, 5.548, 13.0], [5.923, 6.235, 5.288], [10.247, 4.506, 8.598], [1.723, 9.815, 6.991], [6.281, 4.722, 5.86], [6.855, 5.044, 7.349], [4.933, 3.802, 5.931], [8.547, 2.899, 7.267], [9.44, 5.187, 6.194], [0.447, 2.175, 7.861], [0.943, 2.064, 6.291], [4.836, 10.209, 6.888], [3.315, 0.936, 12.377], [0.138, 3.497, 11.069], [2.329, 5.273, 19.218], [0.424, 9.433, 19.46], [0.604, 6.434, 24.838], [0.598, 8.876, 24.9], [9.353, 2.488, 24.477], [2.349, 6.483, 22.88], [4.099, 6.433, 24.837], [2.35, 1.236, 22.896], [2.349, 7.729, 24.469], [4.043, 4.112, 19.149], [0.508, 3.817, 17.168], [9.35, 9.208, 23.087], [5.915, 8.101, 19.23], [5.852, 2.488, 24.477], [4.179, 0.097, 21.254], [5.872, 1.439, 20.788], [9.288, 0.157, 19.26], [2.354, 6.487, 20.826], [5.847, 6.487, 22.879], [5.098, 4.027, 13.786], [0.602, 5.07, 23.362], [2.35, 3.954, 23.08], [7.601, 8.876, 24.902], [0.601, 3.632, 24.896], [7.605, 0.081, 21.245], [9.35, 7.732, 24.47], [7.49, 2.643, 20.915], [3.883, 7.817, 20.65], [7.601, 7.851, 21.058], [9.331, 2.871, 19.23], [4.198, 2.568, 20.513], [9.369, 6.739, 20.719], [4.1, 10.322, 23.378], [0.518, 0.102, 21.215], [9.353, 6.484, 22.883], [0.516, 4.009, 19.414], [7.602, 10.324, 23.38], [5.852, 3.958, 23.083], [7.602, 1.19, 24.855], [2.351, 2.486, 24.478], [0.6, 10.322, 23.378], [9.354, 3.954, 23.078], [7.604, 5.07, 23.359], [0.604, 1.189, 24.854], [4.098, 8.874, 24.898], [9.329, 1.523, 20.77], [4.102, 1.188, 24.853], [9.381, 5.385, 19.249], [4.087, 5.336, 21.25], [7.453, 4.194, 17.382], [0.622, 2.625, 20.976], [5.852, 9.212, 23.09], [7.604, 3.633, 24.892], [5.851, 1.24, 22.896], [5.85, 7.73, 24.469], [2.361, 10.371, 19.505], [7.592, 9.282, 19.623], [9.275, 8.162, 19.198], [4.1, 5.07, 23.361], [2.349, 9.209, 23.087], [7.618, 5.376, 21.176], [9.351, 1.235, 22.897], [0.808, 7.823, 20.625], [7.599, 6.436, 24.833], [2.135, 2.644, 19.0], [2.336, 1.449, 20.738], [0.575, 5.306, 21.2], [5.898, 0.114, 19.282], [4.1, 3.631, 24.894], [7.696, 4.144, 19.463], [4.267, 9.395, 19.477], [5.825, 6.662, 20.729], [0.057, 3.554, 15.924], [6.52, 2.562, 16.208], [5.257, 6.217, 15.511], [9.063, 9.273, 15.499], [9.435, 3.909, 15.511], [7.525, 9.41, 17.222], [6.3, 2.707, 18.496], [2.376, 2.447, 16.794], [4.179, 3.395, 13.289], [0.465, 2.203, 11.934], [4.179, 6.617, 15.567], [5.79, 5.209, 19.327], [7.474, 3.817, 14.276], [2.381, 9.639, 17.237], [6.73, 3.126, 17.294], [3.081, 3.969, 12.807], [0.889, 2.89, 15.205], [8.301, 9.34, 16.358], [2.478, 0.225, 16.608], [6.357, 5.837, 15.473], [3.951, 3.733, 17.279], [1.217, 9.149, 17.551], [3.449, 9.0, 17.614]]}, "structure_after_r2SCAN": {"cell_angstrom": [10.5, 10.5, 30.0], "elements": "O Si O Si O O Si Si O Si O Si O O O O Si O O O O Si Si O O O Si O O O O O Si O O O O Si O O O O Si O O Si Si Si O O O Si O O Si O O O O O O Si Si O O O O O Si Si Si Si O Hf O O Hf O O O Hf Hf O O O Hf O Hf O Hf O O Hf O O O O Hf O O O O O Hf Hf O O Hf Hf O O Hf Hf O Hf O O Hf O O O O O O O O Hf O Hf O Hf O O O O O O Hf O O O Hf Hf Hf C O C O O O O Dy C O O O Dy C C O O C O O O O O", "tags": "00111000011111000101011110011001010101110110101111110011011000000000001111222222211212111121222212111111212122222222212111122221112212121111211111111111111111111111111", "positions_angstrom": [[10.264, 2.8, 5.376], [2.263, 7.018, 6.92], [10.018, 4.519, 11.979], [7.812, 0.916, 11.996], [3.763, 8.5, 10.031], [3.798, 2.827, 8.165], [10.419, 5.594, 7.416], [8.931, 3.667, 5.884], [3.517, 6.931, 5.917], [4.694, 7.236, 10.665], [5.77, 2.002, 9.508], [4.27, 2.527, 9.702], [9.966, 7.219, 12.299], [3.483, 1.558, 10.833], [2.628, 7.058, 8.501], [5.298, 7.05, 7.741], [6.586, 6.3, 8.333], [9.308, 0.962, 12.674], [7.691, 7.498, 8.398], [8.747, 6.092, 10.314], [1.378, 5.684, 6.737], [0.416, 0.863, 12.402], [5.586, 9.586, 12.091], [1.565, 4.353, 10.485], [1.95, 0.808, 13.113], [4.754, 1.205, 6.224], [3.985, 2.627, 6.561], [7.77, 0.611, 10.326], [4.305, 10.299, 12.807], [5.816, 10.239, 8.194], [1.142, 0.468, 6.006], [5.466, 10.163, 10.618], [9.658, 3.0, 8.446], [1.262, 7.885, 10.517], [2.437, 2.69, 6.012], [5.403, 7.976, 11.952], [10.167, 6.987, 8.192], [9.076, 5.868, 11.921], [4.22, 3.969, 10.396], [7.016, 10.097, 12.663], [7.506, 3.908, 5.098], [9.327, 8.635, 10.169], [6.321, 0.483, 9.575], [3.308, 9.922, 7.316], [9.469, 2.82, 10.022], [5.055, 7.336, 6.154], [10.46, 8.419, 11.323], [9.017, 7.327, 9.29], [5.856, 6.339, 9.884], [7.1, 2.286, 12.391], [0.455, 9.799, 11.94], [2.999, 4.736, 11.108], [1.452, 8.335, 6.412], [1.031, 9.946, 8.412], [2.264, 8.388, 9.392], [3.996, 2.275, 13.414], [5.306, 8.948, 5.93], [3.506, 6.243, 11.203], [7.847, 5.578, 12.854], [5.923, 6.235, 5.288], [10.247, 4.506, 8.598], [1.723, 9.815, 6.991], [6.281, 4.722, 5.86], [6.855, 5.044, 7.349], [4.933, 3.802, 5.931], [8.547, 2.899, 7.267], [9.44, 5.187, 6.194], [0.447, 2.175, 7.861], [0.943, 2.064, 6.291], [4.836, 10.209, 6.888], [3.388, 1.056, 12.395], [0.196, 3.508, 10.944], [2.075, 4.819, 18.152], [0.164, 8.96, 18.386], [0.347, 5.987, 23.738], [0.342, 8.429, 23.8], [9.097, 2.041, 23.377], [2.093, 6.036, 21.78], [3.842, 5.986, 23.737], [2.094, 0.789, 21.796], [2.093, 7.282, 23.369], [3.769, 3.642, 18.114], [0.496, 3.433, 16.188], [9.093, 8.761, 21.986], [5.66, 7.627, 18.132], [5.596, 2.041, 23.377], [3.94, -0.358, 20.146], [5.635, 1.0, 19.658], [9.039, -0.308, 18.155], [2.096, 6.049, 19.738], [5.59, 6.04, 21.779], [4.985, 4.246, 13.516], [0.346, 4.624, 22.261], [2.094, 3.507, 21.98], [7.345, 8.429, 23.802], [0.344, 3.186, 23.796], [7.353, -0.366, 20.135], [9.094, 7.285, 23.37], [7.276, 2.202, 19.862], [3.632, 7.356, 19.563], [7.345, 7.395, 19.96], [9.089, 2.412, 18.119], [3.934, 2.126, 19.532], [9.111, 6.278, 19.617], [3.844, 9.875, 22.278], [0.249, -0.365, 20.123], [9.097, 6.037, 21.783], [0.293, 3.546, 18.356], [7.345, 9.877, 22.28], [5.596, 3.511, 21.982], [7.345, 0.744, 23.754], [2.095, 2.039, 23.378], [0.344, 9.876, 22.278], [9.098, 3.507, 21.978], [7.348, 4.623, 22.259], [0.348, 0.742, 23.754], [3.842, 8.427, 23.798], [9.087, 1.056, 19.667], [3.845, 0.741, 23.753], [9.114, 4.91, 18.153], [3.827, 4.884, 20.149], [7.014, 3.517, 16.297], [0.387, 2.15, 19.875], [5.595, 8.765, 21.99], [7.348, 3.186, 23.792], [5.595, 0.793, 21.796], [5.593, 7.283, 23.369], [2.1, 9.884, 18.437], [7.335, 8.815, 18.522], [9.018, 7.69, 18.106], [3.844, 4.623, 22.261], [2.093, 8.762, 21.987], [7.37, 4.92, 20.084], [9.095, 0.788, 21.797], [0.538, 7.359, 19.548], [7.342, 5.988, 23.732], [1.965, 2.17, 17.918], [2.109, 0.976, 19.642], [0.318, 4.849, 20.107], [5.651, -0.366, 18.179], [3.844, 3.184, 23.794], [7.44, 3.675, 18.413], [4.023, 8.932, 18.395], [5.564, 6.209, 19.631], [-0.174, 3.18, 15.067], [6.112, 1.682, 15.432], [5.08, 6.388, 14.925], [9.08, 8.816, 14.625], [9.251, 3.766, 14.822], [7.3, 8.95, 16.108], [5.919, 2.202, 17.662], [2.24, 1.97, 15.641], [4.029, 3.576, 13.196], [0.815, 2.11, 11.438], [3.988, 6.671, 14.661], [5.55, 4.75, 18.256], [7.231, 3.803, 13.887], [2.115, 9.13, 16.224], [6.312, 2.404, 16.39], [2.94, 4.076, 12.653], [0.428, 2.319, 14.296], [8.197, 8.881, 15.356], [2.11, -0.232, 15.689], [6.185, 6.105, 15.186], [3.731, 3.336, 16.225], [0.999, 8.525, 16.517], [3.229, 8.548, 16.542]]}, "notes_on_the_results": {"known_limit": "Where our DFT code holds a lanthanide's 4f shell in the core, it uses pslibrary's PAW files with an added f projector. That projector was set by agreement with VASP, so a repeat in VASP isn't wholly independent. "}, "run_times": ["melt and quench of 2 cells with the learned potential PET-MAD, 64 runs (167 atoms): 2,157 to 5,094 s each on 4 vCPUs (AMD EPYC, Intel Xeon).", "r²SCAN relaxation in our DFT code, 122 runs (167 atoms): 182 to 1,385 s each on 16 vCPUs (AMD EPYC, Intel Xeon).", "HSE06 single point in our DFT code, 4 runs (167 atoms): 470 to 719 s each on 16 vCPUs (AMD EPYC).", "r²SCAN relaxation in our DFT code (167 atoms): 643 s on 16 vCPUs (AMD EPYC)."]}